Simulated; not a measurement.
{"formula": "CuGa2AsSe2", "space_group": "I-4m2", "property": "quasiparticle band gap", "method": {"name": "G₀W₀ from HSE06 with the DFT code's correction for the incomplete basis, without phonons or spin–orbit coupling, but for the values that name the coupling", "program": "The DFT code, with the basis correction from", "known_error": "In our tests on 40 compounds of Cu, G₀W₀ from HSE06 with the basis correction and the self-energy's diagonal alone missed 27 measured band gaps by 0.2 eV on average (by 5% in the median) and by 0.9 at worst, and was too wide in 20 and too narrow in 7. It lay from 0.15 eV above to 0.96 eV above the 13 measured optical gaps, which excitons can lower, and differed from them by 14% in the median. Spin–orbit coupling was included in 1 of those tests."}, "notes": ["For the gap with spin–orbit coupling, each band edge is moved as the coupling moves it in r²SCAN."], "structure": {"cell": {"a": 3.963, "c": 16.921}, "sites": [["Cu", "2a", 0, 0, 0], ["Ga", "4e", 0, 0, 0.3337], ["As", "2c", 0, 0.5, 0.25], ["Se", "4f", 0, 0.5, 0.5803]], "relaxed_in": "r²SCAN", "starting_structure": "a calculated one, made by putting other elements into a structure from the Materials Project or the Crystallography Open Database and relaxing it with the learned potential PET-OMat"}, "values": {"band_gap_eV": 1.18, "gap_type": "direct", "valence_top_at": "Γ", "conduction_bottom_at": "Γ", "least_direct_gap_eV": 1.18, "numerical_error_eV": 0.25, "quasiparticle_weight_at_valence_top": 0.76, "quasiparticle_weight_at_conduction_bottom": 0.8, "gap_between_the_same_states_in_HSE06_eV": 0.89, "gap_between_the_same_states_with_bare_exchange_eV": 7.2, "band_gap_with_spin_orbit_eV": 1.14, "least_direct_gap_with_spin_orbit_eV": 1.14}, "ground_state": {"method": "r²SCAN", "program": "dft", "energy_above_hull_meV_per_atom": 12, "band_gap_eV": 0.19, "magnetic_order": "none"}, "notes_on_the_results": {"notes": ["On 147 k-points, with the screening and the empty bands cut off at 100 eV, G₀W₀'s gap is an unconverged 0.92 eV between the final edge states. Extrapolating the mesh, from 72 and 147 points, changes that by +0.03 eV. The DFT code's own correction for the incomplete basis, taken from two further runs on that finer mesh, one without it and one with it and with the program's own choice of bands and screening cutoff, changes it by +0.24 eV. The numerical error is about ±0.25 eV, mostly from the basis. The basis's share of that error isn't measured for this crystal, but is taken as 40% of the correction, and at least 0.25 eV.", "The compact d levels of Cu converge very slowly with the basis in GW, so where they form a band edge, the gap rests on the DFT code's correction for that basis, and may be off by a few tenths of an eV.", "With the coupling, r²SCAN's least direct gap is 0.15 eV. Its bands are taken not to be inverted, since the states on the gap's two sides don't exchange their weights on the elements.", "As is usual, this G₀W₀ takes only the self-energy's diagonal, and linearises the quasiparticle equation. The weights Z are from the runs without the basis correction.", "The DFT code gives the quasiparticle levels and their correction for the basis, and our own scripts extrapolate them in k-points and interpolate them onto a denser mesh of k-points."]}, "run_times": {"this_property": ["G₀W₀@HSE06 quasiparticle energies with their ground state, 2 runs (6 atoms, 348 bands, 100 eV screening cutoff): 35 s (72 k-points) and 57 s (147 k-points) on 16 vCPUs (AMD EPYC).", "r²SCAN single point with band energies, 2 runs (6 atoms): 12 s (100 k-points, bands at 8 k-points) and 20 s (243 k-points, bands at 29 k-points) on 4 vCPUs (AMD EPYC).", "G₀W₀@HSE06 quasiparticle energies without the basis correction, with their ground state (6 atoms, 147 k-points, 348 bands, 100 eV screening cutoff): 5.2 min on 4 vCPUs (Intel Xeon).", "G₀W₀@HSE06 quasiparticle energies with the basis correction, with their ground state (6 atoms, 147 k-points, 232 bands, 100 eV screening cutoff): 4.6 min on 4 vCPUs (Intel Xeon).", "r²SCAN+SOC single point with band energies (6 atoms, 100 k-points, with a search for the band edges over many further k-points): 12 s on 16 vCPUs (AMD EPYC).", "r²SCAN+SOC single point with band energies (6 atoms, 100 k-points, bands at 8 k-points): 26 s on 4 vCPUs (AMD EPYC).", "Together these used 71 vCPU-minutes."]}}